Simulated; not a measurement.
{"formula": "BaGaF5", "space_group": "P2_1", "property": "spin–orbit splittings at the band edges", "method": {"name": "r²SCAN with spin–orbit coupling", "program": "dft", "known_error": "In our tests on 11 semiconductors with no atom heavier than tellurium, r²SCAN's split-off energies were typically 5% under the measured ones (in Carrier and Wei, arXiv:cond-mat/0403409), while its gaps are usually too narrow, and its spin splittings have had only one test against measurement (Sakano et al., arXiv:1205.3005)."}, "notes": ["The bands, and so the gap, were made self-consistent with spin–orbit coupling, with no atom moved.", "The remaining notes are on the crystal's structure and ground state.", "The gap of a halide in r²SCAN is typically 25 to 35% too narrow, by our tests."], "structure": {"cell": {"a": 5.402, "b": 9.664, "c": 7.544, "beta": 91.33}, "sites": [["Ba", "2a", 0.0168, 0, 0.3872], ["Ba", "2a", 0.4773, 0.6568, 0.1383], ["Ga", "2a", 0.0226, 0.368, 0.0768], ["Ga", "2a", 0.4683, 0.7631, 0.6277], ["F", "2a", 0.0186, 0.2355, 0.8958], ["F", "2a", 0.0789, 0.4842, 0.2676], ["F", "2a", 0.1799, 0.7415, 0.7888], ["F", "2a", 0.2325, 0.4721, 0.9357], ["F", "2a", 0.2434, 0.7506, 0.4345], ["F", "2a", 0.2568, 0.9488, 0.028], ["F", "2a", 0.2701, 0.267, 0.5303], ["F", "2a", 0.3134, 0.2611, 0.1662], ["F", "2a", 0.4101, 0.9494, 0.6499], ["F", "2a", 0.4823, 0.572, 0.6454]], "relaxed_in": "r²SCAN", "starting_structure": "a guess, made by putting other elements into another crystal's structure, and relaxing or resizing it with learned potentials"}, "values": {"r²SCAN_gap_without_the_coupling_eV": 6.95, "r²SCAN_gap_with_the_coupling_eV": 6.95, "valence_top_at": "Γ", "conduction_bottom_at": "Γ", "valence_spin_splitting_meV": 0, "valence_spin_splitting_coefficient_α_eV_Å": "under 0.05", "conduction_spin_splitting_meV": 0, "conduction_spin_splitting_coefficient_α_eV_Å": "under 0.05"}, "ground_state": {"method": "r²SCAN", "program": "dft", "energy_above_hull_meV_per_atom": 13, "magnetic_order": "none"}, "notes_on_the_results": {"notes": ["Without the coupling, neither edge is a threefold level that lies clear of the other bands, so no split-off energy is given.", "Spins at the valence edge: the band's two branches lie within 1 meV of each other. Near Γ they have no splitting that is linear in k, or one with a coefficient under 0.05 eV Å. The fit gives about 0.007, which is too small to be resolved here.", "Spins at the conduction edge: the band's two branches lie within 1 meV of each other. Near Γ they have no splitting that is linear in k, or one with a coefficient under 0.05 eV Å. The fit gives about 0.010, which is too small to be resolved here.", "The remaining notes are on the crystal's structure and ground state.", "The crystal lies 13 meV per atom above another structure of this formula, a measured one (COD 1529817) in space group P2_12_12_1."]}, "run_times": {"this_property": ["r²SCAN+SOC single point with band energies (28 atoms, 24 k-points, with a search for the band edges over many further k-points): 2.1 min on 16 vCPUs (AMD EPYC)."]}}